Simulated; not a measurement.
{"material": "amorphous SiO₂/largely crystalline HfO₂ with an oxide layer of 75% Ta and 25% Gd", "family": "dipole layers between amorphous silica and largely crystalline hafnia", "design": {"dopant": "Gd", "codopant": "Ta", "share": 75}, "added_cations_1e14_per_cm2": {"Gd": 1.81, "Ta": 5.44}, "method": "Learned potentials made this structure. NEP89 quenched the two films, and PET-MAD relaxed them, and then, with every mass set to 25 u, melted the middle of the stack at 5000 K, held it at 3200 K for 4.5 ps, cooled it to 1400 K in 9 ps and then to 100 K, and relaxed it. r²SCAN in VASP at 420 eV (PAW, Γ point, dipole correction) then relaxed it for up to 12 steps, towards 0.12 eV/Å. Atoms tagged 0 stayed where the potentials put them, and those tagged 2 moved as one body. A threshold shift is the vacuum step of a blank, which is the same stack with a layer of HfO₂, less this stack's. The learned potential is poor for open 4f shells, so it melted Y in place of Gd, and only the DFT relaxation tells the two apart. There Gd is trivalent, with its 4f electrons held in the core, so their levels are left out of the gap. Our DFT code has no PAW file of Eu, Gd or Yb with 4f in the core, so VASP calculated these cells. The undoped ones are our DFT code's.", "check_against_measurements": "This method missed its check: for six elements, differences between mean shifts were 0.32 V off, where 0.25 was allowed and predicting no change gives 0.44. That supports a large change's direction, and not its size. The other quantities are unchecked. Measured with Gd alone, in other stacks: about −0.35 V from a cap of unknown dose, though +0.11 V without the gate's silicon overlayer (Caraveo-Frescas et al., Applied Physics Letters, 2012).", "limits": "There is no silicon channel, gate metal or fixed charge, and the layer was put at the interface by hand. The potentials have no explicit long-range electrostatics. PET-MAD's energies favour large dipoles more than r²SCAN's do, so it probably exaggerates differences between layers. The slab's free faces can set its gap. The melt's height is fixed by an assumed volume for each oxide, which the added thickness mostly repeats.", "note": "This is one small glass. Its step scatters from glass to glass by 0.6 to 1.2 V, depending on the layer, so only the mean of many is a prediction. A state's shares are of its weight inside VASP's PAW spheres, and another division would give other shares.", "zero_of_the_shifts": "The blank only adds HfO₂ to HfO₂, which should shift nothing, yet its vacuum step lies 0.26 ± 0.05 V from that of the stack with no layer, for an unknown cause. So the zero of these shifts is unsure by about that much, and those from the blank were mostly more negative than the measured ones. This layer's mean shift is negative from the blank and positive from the stack with no layer, so the calculation doesn't show which way it moves a threshold.", "threshold_shift_of_all_cells_V": {"mean": -0.2, "standard_error": 0.069, "cells": 125, "mean_from_the_stack_with_no_layer": 0.067}, "r2SCAN": {"vacuum_step_hafnia_less_silica_eV": -0.676, "slab_gap_eV": 3.32, "highest_filled_state_shares": {"O": 0.95, "Si": 0.0, "Hf": 0.05, "Ta": 0.0, "Gd": 0.0}, "lowest_empty_state_shares": {"O": 0.14, "Si": 0.0, "Hf": 0.17, "Ta": 0.69, "Gd": 0.0}, "threshold_shift_V": -0.3, "largest_force_left_eV_per_angstrom": 0.256, "dopants": {"Gd": {"effective_coordination_number": 4.82, "oxygen_bond_angstrom": 2.241, "share_of_its_oxygens_on_Si": 0.38, "share_of_its_oxygens_on_Hf": 0.5}, "Ta": {"effective_coordination_number": 5.23, "oxygen_bond_angstrom": 1.968, "share_of_its_oxygens_on_Si": 0.23, "share_of_its_oxygens_on_Hf": 0.73}}, "Si_O_Si_bridges": 41, "oxygens_on_one_Si": 14, "O_O_bonds": 0}, "structure_from_the_learned_potentials": {"cell_angstrom": [10.5, 10.5, 30.0], "elements": "O O O O O O Si O Si Si Si O O O O O Si Si Si O O O O O O Si Si Si O O O Si O O O O Si O O O O Si O O O O Si Si O O Si Si O O Si O O O O O Si Si Si Si O O O Si O O O Si O O Hf O O Hf O Hf O O O Hf O Hf O O O O Hf O Hf Hf Hf Hf O O O O O O Hf O O O Hf O Hf O O O O Hf O O Hf Hf O O O Hf O O Hf O Hf O O O Hf Hf O O O Hf Hf O O O O Hf O O O Ta O O O Gd O O O Ta O Ta O O O Ta Ta O O O O Gd O O O Ta", "tags": "10111001101101000101001001100010000101111001000010001111001111100101010121112212222122111221211121121122211112112222121221122112211122122111222111111111111111111111111111", "positions_angstrom": [[7.997, 2.768, 9.796], [5.072, 6.774, 6.666], [7.279, 5.45, 9.655], [5.608, 6.38, 13.171], [2.015, 8.811, 14.945], [7.881, 7.636, 6.329], [1.552, 8.604, 6.671], [8.411, 7.571, 10.841], [2.921, 5.488, 9.855], [4.148, 9.952, 6.504], [7.969, 0.169, 11.838], [3.878, 6.257, 10.912], [2.979, 3.093, 6.573], [0.999, 3.979, 12.798], [3.766, 5.393, 8.396], [9.77, 1.144, 8.761], [4.413, 2.364, 6.805], [4.109, 6.219, 12.501], [8.202, 1.289, 9.164], [2.638, 4.049, 10.62], [1.189, 4.68, 8.155], [5.832, 3.13, 6.497], [3.516, 10.233, 13.103], [2.469, 7.542, 7.536], [9.342, 5.638, 5.608], [1.688, 7.784, 13.71], [3.012, 0.81, 12.033], [9.357, 4.074, 6.054], [6.7, 7.83, 8.52], [0.802, 9.751, 7.535], [1.491, 6.332, 9.876], [0.252, 5.694, 9.016], [4.373, 0.968, 5.956], [9.897, 6.681, 8.016], [2.63, 5.498, 6.073], [8.124, 4.125, 11.837], [3.447, 0.871, 8.958], [7.607, 1.571, 12.54], [0.577, 9.726, 10.038], [3.216, 2.344, 12.607], [0.963, 8.578, 12.479], [7.42, 2.819, 6.777], [1.883, 1.278, 8.775], [3.535, 4.772, 13.048], [0.444, 3.66, 5.966], [4.423, 2.023, 8.393], [1.805, 4.212, 6.698], [0.62, 0.262, 8.774], [6.081, 7.389, 11.072], [3.784, 10.035, 8.096], [9.432, 7.019, 6.475], [6.34, 7.835, 6.943], [7.102, 9.53, 12.63], [9.788, 4.827, 9.963], [7.143, 7.08, 9.893], [7.188, 7.955, 14.498], [8.34, 2.939, 5.368], [7.462, 1.465, 7.71], [7.821, 5.383, 16.026], [3.695, 0.653, 10.558], [2.509, 3.777, 12.23], [8.28, 4.296, 10.23], [3.81, 4.432, 17.415], [3.541, 6.37, 7.121], [8.438, 3.956, 7.452], [7.664, 0.207, 10.225], [2.795, 9.296, 5.799], [7.539, 3.143, 12.997], [5.598, 9.187, 6.379], [9.501, 10.288, 12.084], [0.24, 7.899, 5.932], [0.49, 9.879, 11.648], [7.838, 3.243, 22.613], [10.301, 9.968, 18.213], [0.425, 8.719, 19.682], [1.323, 10.451, 20.196], [7.837, 10.244, 22.614], [3.999, 1.489, 23.111], [5.332, 10.188, 19.488], [1.334, 6.738, 24.206], [7.881, 1.491, 24.571], [10.366, 6.74, 22.812], [10.365, 3.24, 22.814], [6.624, 9.907, 14.781], [2.628, 4.989, 24.582], [1.334, 3.238, 24.206], [8.376, 6.721, 19.18], [9.053, 1.414, 20.86], [6.853, 8.632, 20.862], [7.881, 4.991, 24.569], [6.588, 3.238, 24.2], [1.102, 6.766, 19.823], [9.251, 4.989, 23.098], [8.115, 3.253, 20.405], [10.194, 5.383, 19.383], [4.961, 9.08, 17.777], [0.188, 1.489, 24.626], [8.952, 5.086, 20.977], [9.537, 1.704, 17.188], [5.442, 1.488, 24.632], [4.823, 8.692, 15.527], [2.171, 1.183, 15.159], [1.334, 10.238, 24.206], [0.187, 4.99, 24.628], [2.588, 6.742, 22.625], [2.822, 3.604, 16.371], [10.129, 4.933, 13.884], [8.123, 3.774, 18.331], [1.24, 2.437, 16.361], [10.364, 10.238, 22.815], [3.793, 10.476, 16.957], [6.506, 1.885, 20.533], [5.112, 10.239, 22.819], [6.588, 6.738, 24.2], [2.629, 1.492, 24.583], [5.441, 8.488, 24.631], [3.386, 6.678, 19.943], [9.251, 1.489, 23.099], [10.0, 5.886, 17.503], [2.586, 3.243, 22.623], [7.839, 6.743, 22.613], [6.962, 6.593, 20.65], [3.136, 5.679, 18.164], [2.629, 8.491, 24.58], [4.001, 8.488, 23.109], [6.725, 10.015, 16.872], [3.356, 10.175, 20.352], [5.441, 4.988, 24.631], [7.88, 8.49, 24.568], [6.847, 2.6, 16.092], [0.056, 1.354, 19.22], [4.84, 3.256, 20.393], [0.187, 8.488, 24.628], [5.112, 3.239, 22.819], [3.811, 4.932, 20.936], [6.588, 10.238, 24.201], [9.252, 8.489, 23.098], [5.313, 6.873, 19.609], [3.696, 8.419, 21.114], [7.998, 0.01, 18.948], [5.113, 6.738, 22.817], [3.999, 4.988, 23.11], [2.586, 10.245, 22.624], [6.47, 4.533, 20.559], [8.689, 6.244, 13.178], [8.642, 10.316, 17.041], [1.599, 1.886, 18.183], [4.922, 4.794, 16.274], [10.31, 3.377, 19.596], [4.806, 2.892, 14.927], [3.186, 7.31, 13.254], [10.382, 3.843, 15.734], [9.556, 8.64, 20.93], [8.36, 3.472, 16.462], [1.403, 0.68, 11.949], [7.356, 7.418, 12.577], [4.44, 3.39, 18.491], [9.012, 8.434, 16.718], [3.881, 1.532, 20.963], [8.298, 6.811, 17.251], [7.108, 10.44, 20.543], [0.8, 6.52, 14.18], [6.056, 3.504, 13.414], [8.469, 0.14, 15.199], [8.587, 3.457, 14.214], [5.658, 6.613, 15.392], [3.186, 8.643, 18.765], [6.456, 7.422, 17.306], [5.124, 0.728, 14.729], [3.368, 10.166, 15.109]]}, "structure_after_r2SCAN": {"cell_angstrom": [10.5, 10.5, 30.0], "elements": "O O O O O O Si O Si Si Si O O O O O Si Si Si O O O O O O Si Si Si O O O Si O O O O Si O O O O Si O O O O Si Si O O Si Si O O Si O O O O O Si Si Si Si O O O Si O O O Si O O Hf O O Hf O Hf O O O Hf O Hf O O O O Hf O Hf Hf Hf Hf O O O O O O Hf O O O Hf O Hf O O O O Hf O O Hf Hf O O O Hf O O Hf O Hf O O O Hf Hf O O O Hf Hf O O O O Hf O O O Ta O O O Gd O O O Ta O Ta O O O Ta Ta O O O O Gd O O O Ta", "tags": "10111001101101000101001001100010000101111001000010001111001111100101010121112212222122111221211121121122211112112222121221122112211122122111222111111111111111111111111111", "positions_angstrom": [[7.982, 2.779, 9.78], [5.072, 6.774, 6.666], [7.29, 5.471, 9.61], [5.65, 6.383, 13.139], [2.044, 8.979, 14.964], [7.881, 7.636, 6.329], [1.552, 8.604, 6.671], [8.39, 7.642, 10.808], [2.92, 5.541, 9.85], [4.148, 9.952, 6.504], [8.019, 0.184, 11.828], [3.806, 6.351, 10.941], [2.979, 3.093, 6.573], [1.011, 4.069, 12.747], [3.766, 5.393, 8.396], [9.77, 1.144, 8.761], [4.413, 2.364, 6.805], [4.133, 6.266, 12.512], [8.202, 1.289, 9.164], [2.663, 4.095, 10.584], [1.189, 4.68, 8.155], [5.832, 3.13, 6.497], [3.534, 10.324, 13.131], [2.469, 7.542, 7.536], [9.342, 5.638, 5.608], [1.773, 7.9, 13.758], [3.007, 0.844, 12.032], [9.357, 4.074, 6.054], [6.7, 7.83, 8.52], [0.802, 9.751, 7.535], [1.481, 6.362, 9.855], [0.252, 5.694, 9.016], [4.373, 0.968, 5.956], [9.897, 6.681, 8.016], [2.63, 5.498, 6.073], [8.174, 4.206, 11.793], [3.447, 0.871, 8.958], [7.773, 1.633, 12.457], [0.592, 9.736, 10.039], [3.201, 2.4, 12.549], [1.12, 8.624, 12.452], [7.42, 2.819, 6.777], [1.883, 1.278, 8.775], [3.552, 4.805, 13.028], [0.444, 3.66, 5.966], [4.423, 2.023, 8.393], [1.805, 4.212, 6.698], [0.62, 0.262, 8.774], [6.056, 7.398, 11.041], [3.784, 10.035, 8.096], [9.432, 7.019, 6.475], [6.34, 7.835, 6.943], [7.053, 9.622, 12.602], [9.799, 4.813, 9.939], [7.144, 7.092, 9.885], [7.127, 8.077, 14.467], [8.34, 2.939, 5.368], [7.462, 1.465, 7.71], [7.841, 5.588, 15.85], [3.684, 0.653, 10.554], [2.509, 3.831, 12.186], [8.282, 4.311, 10.185], [3.783, 4.829, 17.284], [3.541, 6.37, 7.121], [8.438, 3.956, 7.452], [7.695, 0.197, 10.22], [2.795, 9.296, 5.799], [7.575, 3.187, 12.912], [5.598, 9.187, 6.379], [9.516, 10.18, 12.107], [0.24, 7.899, 5.932], [0.529, 9.887, 11.648], [7.968, 3.776, 22.367], [10.415, 10.321, 17.896], [0.737, 9.133, 19.299], [1.37, 10.961, 19.935], [7.967, 10.778, 22.368], [4.129, 2.023, 22.864], [5.441, 10.624, 19.341], [1.464, 7.272, 23.959], [8.011, 2.025, 24.324], [10.496, 7.274, 22.565], [10.495, 3.774, 22.567], [6.576, 10.032, 14.746], [2.758, 5.522, 24.335], [1.464, 3.772, 23.96], [8.452, 7.076, 18.924], [9.106, 1.916, 20.688], [7.183, 9.143, 20.53], [8.011, 5.524, 24.322], [6.718, 3.771, 23.954], [1.276, 7.084, 19.585], [9.381, 5.523, 22.852], [8.189, 3.767, 20.186], [10.294, 5.818, 19.185], [5.124, 9.265, 17.823], [0.318, 2.022, 24.38], [9.045, 5.573, 20.767], [9.576, 2.034, 16.881], [5.572, 2.021, 24.385], [4.833, 8.936, 15.56], [2.374, 1.553, 15.166], [1.464, 10.771, 23.96], [0.317, 5.524, 24.381], [2.718, 7.276, 22.378], [2.606, 4.165, 16.35], [10.145, 5.093, 13.789], [8.057, 4.039, 18.142], [1.222, 2.81, 16.221], [10.494, 10.772, 22.568], [3.806, 10.635, 17.026], [6.565, 2.406, 20.345], [5.242, 10.772, 22.572], [6.718, 7.271, 23.953], [2.759, 2.026, 24.336], [5.571, 9.021, 24.385], [3.419, 7.213, 19.822], [9.381, 2.023, 22.852], [10.089, 6.237, 17.297], [2.716, 3.777, 22.377], [7.969, 7.276, 22.367], [7.078, 7.116, 20.387], [3.466, 6.269, 17.931], [2.759, 9.025, 24.334], [4.13, 9.022, 22.862], [6.783, 10.182, 16.854], [3.371, 10.73, 20.18], [5.571, 5.522, 24.385], [8.01, 9.024, 24.322], [6.77, 2.817, 15.963], [-0.031, 1.712, 19.008], [4.931, 3.767, 20.219], [0.317, 9.021, 24.382], [5.242, 3.772, 22.572], [3.973, 5.486, 20.731], [6.718, 10.771, 23.954], [9.382, 9.022, 22.852], [5.375, 7.653, 19.369], [3.842, 8.976, 20.911], [8.219, 0.686, 18.733], [5.243, 7.271, 22.57], [4.129, 5.522, 22.864], [2.716, 10.778, 22.378], [6.545, 5.093, 20.265], [8.688, 6.385, 13.142], [8.7, 10.606, 16.841], [1.528, 2.293, 18.022], [4.925, 4.894, 16.117], [10.276, 3.802, 19.353], [4.715, 3.059, 14.766], [3.296, 7.349, 13.394], [10.366, 4.188, 15.586], [9.928, 9.056, 20.64], [8.306, 3.682, 16.281], [1.387, 0.728, 11.946], [7.325, 7.51, 12.558], [4.291, 3.775, 18.402], [9.05, 8.738, 16.463], [3.979, 2.044, 20.758], [8.362, 7.08, 16.976], [7.229, 10.995, 20.314], [0.841, 6.64, 14.145], [6.049, 3.456, 13.216], [8.362, 0.409, 15.017], [8.587, 3.568, 14.134], [5.485, 6.825, 15.362], [2.965, 9.05, 18.743], [6.518, 7.629, 17.151], [5.12, 0.874, 14.726], [3.383, 10.391, 15.184]]}, "run_times": ["melt and quench of 2 cells with the learned potential PET-MAD, 64 runs (170 atoms): 2,797 to 6,468 s each on 4 vCPUs (AMD EPYC, Intel Xeon).", "r²SCAN relaxation in VASP, 127 runs (170 atoms): 1,144 to 11,300 s each on 16 vCPUs (AMD EPYC, Intel Xeon).", "HSE06 single point in VASP, 4 runs (170 atoms): 1,618 to 2,633 s each on 16 vCPUs (AMD EPYC)."]}